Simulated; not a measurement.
{"formula": "Ba2PtTiO6", "space_group": "Fm-3m", "property": "electric field gradients and quadrupole couplings", "method": {"name": "r²SCAN", "program": "dft", "known_error": "In our tests on 74 crystals, 83 quadrupole couplings of various elements lay typically 10% from the measured ones, and within 25% four times in five, though small ones can be far off."}, "notes": ["The gradients are for atoms at rest. Vzz is the tensor's principal value of largest size. A coupling is the size of eQVzz/h, for the isotope's tabulated quadrupole moment Q (Stone, IAEA, INDC(NDS)-0833, 2021).", "Spin–orbit coupling is left out, which can move the gradients at and beside Pt. In our tests it moved some heavy elements' by next to nothing, and Bi's in Bi₂Se₃ by over half.", "The remaining notes are on the crystal's structure and ground state.", "In our tests on compounds of Rh, Ir, Pd, Pt or Au with oxygen or a halogen, the gap in r²SCAN was typically 30 to 50% narrower than HSE06's, which may itself be too wide."], "structure": {"cell": {"a": 8.018}, "sites": [["Ba", "8c", 0.25, 0.25, 0.25], ["Pt", "4a", 0, 0, 0], ["Ti", "4b", 0.5, 0.5, 0.5], ["O", "24e", 0.2536, 0, 0]], "relaxed_in": "r²SCAN", "starting_structure": "a calculated one from the Alexandria database"}, "values": {"sites": {"Ba": {"Vzz_1e21_V_per_m2": 0.0}, "Pt": {"Vzz_1e21_V_per_m2": 0.0}, "Ti": {"Vzz_1e21_V_per_m2": 0.0}, "O": {"Vzz_1e21_V_per_m2": 13.2, "asymmetry": 0.0, "Vzz_axis": "along ⟨100⟩ (along its bonds to Pt and Ti)", "isotope": "17O", "quadrupole_coupling_size_MHz": 8.17, "highest_NQR_line_MHz": 2.45}}}, "ground_state": {"method": "r²SCAN", "program": "dft", "energy_above_hull_meV_per_atom": 19, "magnetic_order": "none"}, "notes_on_the_results": {"notes": ["Among the atoms of O, Vzz lies along 3 different directions.", "By Löwdin's projections, O's p orbital along the axis of Vzz holds 1.45 electrons, and the two across it 1.74 each on average. These counts move charge from anions to cations, so they compare only between sites with like neighbours, and to about 0.03 electron. In our tests such counts followed large changes of a gradient, but not always those of about 10%."]}, "run_times": {"this_property": ["r²SCAN single point with electric field gradients (10 atoms, 7×7×7 k-mesh): 6 s on 4 vCPUs (AMD EPYC).", "r²SCAN single point (10 atoms, 7×7×7 k-mesh): 7 s on 4 vCPUs (AMD EPYC).", "Together these used 52 vCPU-seconds."]}}